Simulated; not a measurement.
{"formula": "K2SiS3", "space_group": "C2/m", "property": "spin–orbit splittings at the band edges", "method": {"name": "r²SCAN with spin–orbit coupling", "program": "dft", "known_error": "In our tests on 11 semiconductors with no atom heavier than tellurium, r²SCAN's split-off energies were typically 5% under the measured ones (in Carrier and Wei, arXiv:cond-mat/0403409), while its gaps are usually too narrow, and its spin splittings have had only one test against measurement (Sakano et al., arXiv:1205.3005)."}, "notes": ["The bands, and so the gap, were made self-consistent with spin–orbit coupling, with no atom moved.", "The crystal has an inversion, which with time reversal keeps every level twofold, so no band's spins are split.", "Coordinates of k are in the reciprocal axes of the conventional cell.", "The remaining notes are on the crystal's structure and ground state.", "The gap in r²SCAN+rVV10 is typically 20 to 30% too narrow, by our tests."], "structure": {"cell": {"a": 12.833, "b": 6.613, "c": 9.18, "beta": 125.23}, "sites": [["K", "4i", 0.0824, 0, 0.3657], ["K", "4i", 0.3101, 0, 0.1884], ["Si", "4i", 0.3807, 0, 0.8168], ["S", "4g", 0, 0.2551, 0], ["S", "4i", 0.2039, 0, 0.7763], ["S", "4i", 0.3845, 0, 0.5942]], "relaxed_in": "r²SCAN+rVV10", "starting_structure": "a calculated one, made by putting other elements into a structure from the Materials Project or the Crystallography Open Database and relaxing it with the learned potential PET-OMat"}, "values": {"r²SCAN_gap_without_the_coupling_eV": 3.11, "r²SCAN_gap_with_the_coupling_eV": 3.11, "valence_top_at": "Γ", "conduction_bottom_at": "zone-boundary point k = (1, 0, −0.5)", "valence_spin_splitting_meV": 0, "valence_spin_splitting_coefficient_α_eV_Å": 0, "conduction_spin_splitting_meV": 0, "conduction_spin_splitting_coefficient_α_eV_Å": 0}, "ground_state": {"method": "r²SCAN+rVV10", "program": "dft", "energy_above_hull_meV_per_atom": 0, "magnetic_order": "none"}, "notes_on_the_results": {"notes": ["Without the coupling, neither edge is a threefold level that lies clear of the other bands, so no split-off energy is given."]}, "run_times": {"this_property": ["r²SCAN single point, 2 runs (12 atoms): 15 s (36 k-points) and 15 s (120 k-points) on 4 vCPUs (Intel Xeon).", "r²SCAN single point with band energies (12 atoms, 36 k-points, bands at 78 k-points): 4 s on 16 vCPUs (AMD EPYC).", "r²SCAN single point with band energies (12 atoms, 36 k-points, bands at 31 k-points): 12 s on 4 vCPUs (Intel Xeon).", "r²SCAN+SOC single point with band energies (12 atoms, 36 k-points, with a search for the band edges over many further k-points): 18 s on 16 vCPUs (Intel Xeon).", "Together these used 8.7 vCPU-minutes."]}}